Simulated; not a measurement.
{"formula": "ZrCuGe2", "space_group": "P4/nmm", "property": "surface energy and work function", "of": {"face": "(0 0 1)", "terminations": ["Zr, with Ge at 0.84 Å beneath it as cut", "2 Ge, with Zr at 2.18 Å beneath it as cut"]}, "method": {"name": "r²SCAN on a slab", "program": "dft", "known_error": "In our r²SCAN tests, work functions were 0.2 eV too low on average and up to 0.7 (37 faces of 16 crystals), and five elements' mean surface energies within 21% of measurement; compounds' are untested."}, "notes": ["The surface stress is rough: in our test on one face of a metal, it went from 0.8 to 1.9 N/m with the mesh and the thickness.", "The cut breaks 27.9 Zr–Ge (2.89 Å) bonds per nm², for the two new faces together.", "The slab's two sides differ, so its energy and stress are their means, and any pair of numbers is in the order of the terminations.", "The slab is bare and stoichiometric. A learned potential (PET-OMat) chose its cut and starting positions, from which r²SCAN relaxed it, with its middle held. A reconstruction may have been missed, and no other thickness was tried."], "structure": {"origin_choice": 2, "cell": {"a": 3.788, "c": 9.2}, "sites": [["Zr", "2c", 0.25, 0.25, 0.2624], ["Cu", "2a", 0.75, 0.25, 0], ["Ge", "2b", 0.75, 0.25, 0.5], ["Ge", "2c", 0.25, 0.25, 0.8293]], "relaxed_in": "r²SCAN", "starting_structure": "a calculated one from the Materials Project", "slab": {"atoms": 16, "thickness_A": 18.4, "surface_cell": {"a": 3.79, "b": 3.79, "gamma": 90.0}}}, "values": {"mean_surface_energy_J_per_m2": 1.81, "work_function_eV": [3.15, 5.13], "mean_tensile_surface_stress_averaged_over_directions_N_per_m": -0.2, "outer_atoms_move_out_from_slab_middle_A": [{"Zr": -0.28}, {"Ge": -0.01}]}, "ground_state": {"method": "r²SCAN", "program": "dft", "energy_above_hull_meV_per_atom": 0, "magnetic_order": "none"}, "notes_on_the_results": {"notes": ["Another cut of this face gives 1.48 J/m²."]}, "run_times": {"this_property": ["The learned potential PET-OMat, first guess at the structure, which DFT may not use (8 atoms): 12 s on 4 vCPUs (AMD EPYC).", "The learned potential PET-OMat, screening and relaxations of candidate slabs, 3 runs (at most 112 atoms): from 25 s (1 face) to 2.0 min (12 faces) on 16 vCPUs, summing to 2.9 min.", "r²SCAN relaxation in a fixed cell, 4 runs (cell with vacuum): from 27 s (16 atoms, 100 k-points, 4 steps) to 66 s (40 atoms, 28 k-points, 5 steps) on 16 vCPUs (AMD EPYC), summing to 3.0 min.", "r²SCAN single point, 5 runs: from 18 s (16 atoms, 225 k-points, cell with vacuum) to 67 s (40 atoms, 66 k-points, cell with vacuum) on 16 vCPUs (AMD EPYC), summing to 3.2 min.", "r²SCAN single point, 3 runs (8 atoms): from 30 s (1,800 k-points) to 2.0 min (1,848 k-points) on 4 vCPUs (AMD EPYC), summing to 3.3 min.", "Together these used 2.7 vCPU-hours.", "These runs were for 4 cuts of its faces together."]}}